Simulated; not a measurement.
{"formula": "Ti2Cd", "space_group": "I4/mmm", "property": "relaxed structure and formation energy", "method": {"name": "r²SCAN", "program": "dft", "known_error": "On alloys and other crystals with few anions or none in our tests, it missed measured formation enthalpies by 0.05 eV per atom and volumes by 1.5% on average. Its competing phases and elements may have used one too. Put on one zero, their energies agreed within 0.13 meV per atom in nine of ten, but about one magnetic run in fifty ended in another state."}, "notes": ["A learned potential took the relaxation's first steps, and DFT finished it. No distortion of lower symmetry was looked for, except any that an order of spins or orbitals brings, so the crystal may be unstable against one.", "The hull is built from a list of measured and predicted phases of these elements, in the same method. Most of those were relaxed by a learned potential and then loosely by DFT, which in a few left the potential's cell as it was.", "In our tests the cohesive energies of 22 transition metals missed by 0.4 eV per atom on average, and a compound carries its elements' errors in proportion.", "The states at the Fermi level are averaged over about 0.1 eV.", "The formation energy is relative to ω-Ti (lower in r²SCAN than its usual form) and hcp Cd.", "Our list of phases has no other structure of this formula, so none was compared."], "values": {"formation_energy_eV_per_atom": -0.085, "energy_above_hull_meV_per_atom": 0, "cohesive_energy_eV_per_atom": 3.56, "band_gap_eV": 0.0, "states_at_fermi_level_per_eV_per_atom": 0.56, "unenhanced_sommerfeld_coefficient_mJ_per_K2_per_mol_of_atoms": 1.32, "density_g_per_cm3": 6.34, "volume_Å3_per_atom": 18.17, "magnetic_order": "none", "dimensions_of_bonding": 3, "is_polar": false, "nearest_neighbours_Å": {"Ti–Ti": 2.81, "Cd–Cd": 2.84}, "neighbours": {"Ti": "8 Ti (4 at 2.81 and 4 at 2.84 Å) and 4 Cd at 3.13 Å [cuboctahedron]", "Cd": "4 Cd at 2.84 Å and 8 Ti at 3.13 Å [cuboctahedron]"}, "lowest_mixture_of_other_formulas": [{"formula": "Ti4Cd3", "space_group": "I4/mmm", "share_of_atoms": 0.778, "formation_energy_eV_per_atom": -0.076, "structure_is_from": "Alexandria"}, {"formula": "Ti", "share_of_atoms": 0.222}], "energy_above_that_mixture_meV_per_atom": -26}, "measured": ["Measured at an unlisted temperature: a = 2.865 Å and c = 13.420 Å (Transactions of the Metallurgical Society of AIME 224, 867, 1962; COD 1525205). The relaxed volume is 1.0% smaller. In the measured cell, the relaxed fractional coordinates put every atom within 0.02 Å of its measured place.", "Measured: volume 18.36 Å³/atom (diffraction)."], "structure": {"cell": {"a": 2.841, "c": 13.507}, "sites": [["Ti", "4e", 0, 0, 0.3228], ["Cd", "2a", 0, 0, 0]], "relaxed_in": "r²SCAN", "before_relaxation": {"source": "a measured one from the Crystallography Open Database", "space_group": "I4/mmm", "cell": {"a": 2.865, "c": 13.42}, "sites": [["Ti", "4e", 0, 0, 0.324], ["Cd", "2a", 0, 0, 0]]}}, "notes_on_the_results": {"notes": ["The relaxed crystal is itself among the listed phases, one from the Materials Project, and the Materials Project or the COD lists a sample in its space group.", "No lower state came from starting with parallel spins."]}, "run_times": {"relaxation_and_ground_state": ["r²SCAN single point, 4 runs (3 atoms): from 4 s (576 k-points, light settings) to 6 s (576 k-points, spin-polarised, light settings) on 4 vCPUs (AMD EPYC), summing to 20 s.", "r²SCAN relaxation (3 atoms, 675 k-points, 5 steps): 8 s on 4 vCPUs (AMD EPYC).", "r²SCAN relaxation (3 atoms, 3,888 k-points, 5 steps): 10 s on 16 vCPUs (AMD EPYC).", "r²SCAN single point with band energies (3 atoms, 800 k-points, bands at 346 k-points): 11 s on 4 vCPUs (AMD EPYC).", "Together these used 5.3 vCPU-minutes."]}}